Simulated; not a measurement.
{"formula": "CaHfS3", "space_group": "Pnma", "property": "point defect", "of": {"defect": "Li on Ca's site"}, "method": {"name": "DD-RSH-CAM supercell at one k-point, with the atoms held where r²SCAN left them after a search in PBEsol, and corrected for its size", "program": "VASP 6.6.1, with our DFT code for the band gap and the permittivities, and pydefect 0.10.1 for the correction", "known_error": "Four deep acceptors' levels were 0.4 to 1.2 eV deeper than measured."}, "notes": ["Charges from +3 to −1 were calculated, in a supercell of 60 atoms whose images lie 9.6 Å apart. There, at one mean-value k-point, away from Γ, VASP relaxed 17 defect structures with PBEsol, and then, with r²SCAN, the best at each charge that the defect held. A relaxation stops, often at its first step in the second functional, once it is predicted to gain under 4 meV more in the first or 8 meV in the second, and that gain is counted. One that runs out of steps may have up to 50 meV left. The size correction (after Kumagai and Oba) uses a static permittivity of 32 to 34 by axis.", "This Li has no valence electron left to give once the defect's charge is −1, so at +3 the further holes are on the host's atoms. Only the nearest neighbours are listed, so longer bonds may be left out.", "The remaining notes are on the crystal's structure and ground state.", "The gap in r²SCAN is typically 20 to 30% too narrow, by our tests."], "caution": "Some of these results are doubtful; see the notes after them.", "values": {"host_band_gap_eV": 2.58, "stable_charges": null, "transition_levels": [{"charges": "+3/-1", "above_valence_band_eV": null, "below_conduction_band_eV": null}]}, "structure": {"cell": {"a": 6.999, "b": 9.562, "c": 6.533}, "sites": [["Ca", "4c", 0.0908, 0.25, 0.4681], ["Hf", "4a", 0, 0, 0], ["S", "4c", 0.4672, 0.25, 0.622], ["S", "8d", 0.1911, 0.5616, 0.6841]], "relaxed_in": "r²SCAN", "starting_structure": "a calculated one from the Materials Project"}, "ground_state": {"method": "r²SCAN", "program": "our DFT code", "energy_above_hull_meV_per_atom": 30, "magnetic_order": "none"}, "notes_on_the_results": {"notes": ["VASP then ran DD-RSH-CAM on four of the defect's structures and on the perfect cell, with the atoms held. Those are the states that were stable in r²SCAN or might become so, and the hybrid hasn't tested any other charge. The valence-band top is the perfect cell's highest level, moved by r²SCAN's step from its k-point to the true top, and the gap of 2.6 eV is DD-RSH-CAM's by our DFT code. These values leave out spin–orbit coupling, which narrows the ground state's gap by 0.06 eV. DD-RSH-CAM's share of exact exchange falls from 100% at short range to 13% at long range, which is the inverse of the crystal's electronic permittivity, and is half way between at 0.4 Å. Where a band edge is made of d levels whose shell isn't full, DD-RSH-CAM's gap can be far too wide: by 1 to 3 eV in the monoxides from MnO to NiO (Liu et al., 2020, J. Phys.: Condens. Matter 32, 015502). In our tests it is 0.7 eV too wide in TiO₂, whose shell is empty, and in LiCoO₂, whose cobalt has no moment, it is 6.5 eV where HSE06 gives 4.2.", "As the Fermi level rises through the gap, the defect's charge seems to go from +3 to −1. (+3/−1) isn't settled: at a charge of +2, its electron might trap itself in so polar a crystal, and no distortion that would trap it was calculated. Whatever that state's energy, the charges +3 and +1 cross 0.63 eV above the valence-band top and 1.94 eV below the conduction-band bottom. The charge of −1 may not be stable at all, since the state at a charge of +2 may lie lower.", "Counting from the valence-band top, the study from r²SCAN's energies, in HSE06's gap of 2.3 eV, has (+3/−1) unsettled at 0.32 eV.", "At a charge of −1, it has 5 S at 2.49 to 3.57 Å, where Ca had 8 S at 2.81 to 3.37 Å (of which 3 S are now 3.27 to 3.65 Å away), and lies 0.7 Å off the site. At a charge of +3, it has 5 S at 2.48 to 2.70 Å, where Ca had 8 S at 2.81 to 3.37 Å (of which 3 S are now 3.19 to 4.40 Å away), and lies 0.8 Å off the site, and one S atom has moved 1.9 Å off its site, and two S have formed a bond of 2.11 Å.", "These further numbers aren't settled. By DD-RSH-CAM's own states, at +3, +1, 0 and −1, (+3/−1) lies 0.56 eV above the valence-band top."]}, "run_times": {"this_property": ["Our DFT code, r²SCAN DFPT permittivity and Born charges with their ground state (20 atoms, 36 k-points, further k-points of its own for the field's response): 1.8 min on 16 vCPUs (AMD EPYC).", "Our DFT code, RPA@r²SCAN dielectric matrix at one q-point with its ground state (20 atoms, 2 k-points, 1,824 empty bands, 150 eV screening cutoff): 75 s on 16 vCPUs (AMD EPYC).", "Our DFT code, DD-RSH-CAM single point (20 atoms, 24 k-points): 2.2 min on 16 vCPUs (AMD EPYC).", "Our DFT code, DD-RSH-CAM's screened stand-in single point with band energies (20 atoms, 24 k-points, bands at 4 k-points): 3.8 min on 16 vCPUs (AMD EPYC).", "Our DFT code, r²SCAN single point (20 atoms, 24 k-points): 15 s on 4 vCPUs (AMD EPYC).", "Our DFT code, HSE06 single point with band energies (20 atoms, 24 k-points, bands at 4 k-points): 3.3 min on 16 vCPUs (AMD EPYC).", "Our DFT code, r²SCAN single point with band energies (20 atoms, 54 k-points, bands at 4 k-points): 21 s on 4 vCPUs (AMD EPYC).", "Our DFT code, r²SCAN DFPT Γ-point phonons, permittivity and Born charges with their ground state (20 atoms, 36 k-points, further k-points of its own for the field's response): 2.5 min on 16 vCPUs (AMD EPYC).", "pydefect, finite-size charge corrections, 35 runs: 2 to 4 s each on 4 vCPUs (AMD EPYC), summing to 94 s.", "Its runs, timed or not, include those on the perfect crystal, and the semilocal search for the defect's structures."]}}